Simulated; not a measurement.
{"formula": "K2SiAs2", "space_group": "Ibam", "property": "dielectric response", "method": {"name": "r²SCAN perturbation theory for the field, and r²SCAN+rVV10 finite displacements for the vibrations, at 0 K", "program": "dft", "known_error": "In our tests against measurements, in r²SCAN, electronic permittivities of main-group and closed-shell compounds were typically 4% too high (65 crystals), and static ones under 20 were 4% off (85, mostly measured at room temperature)."}, "notes": ["In our tests on crystals that have gaps under 1.5 eV and no Pb or Bi, the electronic permittivity was up to 40% off.", "The indices and the reflectance, at normal incidence, hold well below the gap and above the vibrations, and the polarisability is by Clausius and Mossotti's relation. A single permittivity is a mean over directions, and the single index and the reflectance follow from the mean electronic permittivity. The principal indices are listed lowest first, and the birefringence is their spread.", "Tensors have x along a and y in the plane of a and b, and a Born tensor is that of the atom at its site's listed position, with a row for each direction of the field.", "The listed frequencies are harmonic, at Γ and transverse, with each degenerate set given once. Stability away from Γ wasn't calculated.", "The remaining notes are on the crystal's structure and ground state.", "The gap in r²SCAN+rVV10 is typically 20 to 30% too narrow, by our tests."], "values": {"static_permittivity": 9.33, "electronic_permittivity": 5.62, "ionic_permittivity": 3.7, "refractive_index": 2.37, "principal_refractive_indices": [2.145, 2.194, 2.729], "birefringence": 0.584, "reflectance_below_the_gap": 0.165, "electronic_polarisability_Å3_per_formula_unit": 21.0, "static_permittivity_tensor": [[7.28, 0, 0], [0, 6.88, 0], [0, 0, 13.8]], "electronic_permittivity_tensor": [[4.6, 0, 0], [0, 4.81, 0], [0, 0, 7.45]], "born_charges_e": [{"site": "K", "mean": 1.15, "tensor": [[1.19, 0.29, 0], [0.19, 1.11, 0], [0, 0, 1.16]]}, {"site": "Si", "mean": 1.78, "tensor": [[0.51, 0, 0], [0, 0.75, 0], [0, 0, 4.07]]}, {"site": "As", "mean": -2.04, "tensor": [[-1.45, -0.43, 0], [-0.53, -1.49, 0], [0, 0, -3.2]]}], "infrared_active_frequencies_cm-1": [89, 90, 90, 112, 116, 143, 150, 344, 380, 402], "permittivity_that_each_adds": [0.05, 0.23, 1.32, 0.27, 0.23, 0.42, 0.34, 0.8, 0.02, 0.04], "other_optical_frequencies_cm-1": [68, 73, 81, 101, 102, 110, 118, 126, 132, 134, 140, 192, 193, 224, 323, 325, 420], "highest_polar_longitudinal_frequency_cm-1": 407}, "structure": {"cell": {"a": 6.932, "b": 13.216, "c": 6.323}, "sites": [["K", "8j", 0.1629, 0.3563, 0], ["Si", "4a", 0, 0, 0.25], ["As", "8j", 0.1688, 0.101, 0]], "relaxed_in": "r²SCAN+rVV10", "starting_structure": "a calculated one from the Materials Project"}, "ground_state": {"method": "r²SCAN+rVV10", "program": "dft", "energy_above_hull_meV_per_atom": 0, "magnetic_order": "none"}, "notes_on_the_results": {"notes": ["Of the 3.70 that the ions add to the mean permittivity, 1.32 comes from the vibration at 90 cm⁻¹ (kinetic energy 69% K and 25% As), 0.80 from that at 344 cm⁻¹ (84% Si and 16% As) and 0.42 from that at 143 cm⁻¹ (61% K and 35% As). The lowest vibration that adds 0.1 or more is at 90 cm⁻¹ (88% K), and adds 0.23. The polar vibrations' mean frequency, weighted by what each adds and taken over inverse squares, is 116 cm⁻¹.", "The lowest optical vibration's kinetic energy is 94% As, and the highest one's 91% Si.", "The structure's symmetry forbids piezoelectricity."]}, "run_times": {"this_property": ["r²SCAN+rVV10 finite-difference Γ-point phonons with their ground state (10 atoms, 48 k-points): 41 s on 16 vCPUs (AMD EPYC).", "r²SCAN DFPT permittivity and Born charges with their ground state (10 atoms, 48 k-points, further k-points of its own for the field's response): 61 s on 4 vCPUs (Intel Xeon 6975P-C).", "Together these used 15 vCPU-minutes."]}}